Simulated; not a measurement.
{"formula": "W2C", "space_group": "Pbcn", "property": "dilute substitutional solute", "of": {"solute": "Mo"}, "method": {"name": "r²SCAN supercell, relaxed in a fixed cell and corrected for its strain", "program": "dft", "known_error": "In pure non-magnetic metals, plain r²SCAN missed 22 measured heats of solution by 0.13 eV on average and up to 0.5, 32 changes of volume by 0.6 Å³ and up to 3.8, with transition metals' the worst, and 18 bindings with a vacancy by 0.07 eV and up to 0.2, and all three heats at saturation were 0.3 to 0.7 eV too high; no compound was checked."}, "notes": ["One atom of Mo took the place of one of W or C in a supercell of 48 atoms that repeats every 9.3 Å, and the atoms were relaxed in the fixed cell. Each of two unlike sites was calculated.", "No site between the atoms was calculated. Each relaxation kept its starting symmetry, so a lower form with less would have been missed. Zero-point motion and the entropy of vibrations are left out.", "The values leave out spin–orbit coupling."], "structure": {"cell": {"a": 4.716, "b": 6.079, "c": 5.207}, "sites": [["W", "8d", 0.244, 0.1232, 0.0811], ["C", "4c", 0, 0.3788, 0.25]], "relaxed_in": "r²SCAN", "starting_structure": "a calculated one from the Materials Project"}, "values": {"replaces": "W", "heat_of_solution_from_its_element_eV": -0.24, "chemical_potential_of_the_replaced_atom_for_that_heat_from_its_element_eV": 0.0, "heat_of_solution_at_saturation_eV": -0.22, "change_of_volume_Å3_per_solute_atom": 0.0}, "ground_state": {"method": "r²SCAN", "program": "dft", "energy_above_hull_meV_per_atom": 110, "magnetic_order": "none"}, "notes_on_the_results": {"notes": ["Its heat of solution on W is −0.24 eV, counted from bcc Mo (space group Im-3m), so dissolving it gives off heat. That is for the growth of the host that favours the solute most, with a chemical potential, counted from the element at 0 K, of 0.00 eV for W, in equilibrium with solid WC from the Materials Project. It would be 7.36 eV on C, in the growth that favours each. At saturation the heat on W is −0.22 eV, with chemical potentials, counted from the elements at 0 K, of −0.02 eV for Mo and 0.00 eV for W, in equilibrium with solid WC from the Materials Project and solid W₇Mo from Alexandria. That heat depends on how stable solid W₇Mo really is, for which only a predicted structure was used. With little or no cost even then, it may dissolve far beyond the dilute limit, or form a compound that isn't listed. The host lies 110 meV per atom above its competing phases, which set the chemical potentials. Its own atoms' are on average that much higher, and one element's may be several times that, which would shift the heats.", "Relaxing moves the nearest atoms: 3 C by under 0.01 Å on average. By the cell's stress and the host's bulk modulus, each atom of Mo would hardly change the crystal's volume, by 0.0 Å³. The Mo has next to no moment."]}, "run_times": {"this_property": ["Choice of a supercell: 2 s on 16 vCPUs (AMD EPYC).", "r²SCAN single point, 7 runs: from 10 s (12 atoms, 1,024 k-points) to 3.5 min (48 atoms, 256 k-points) on 16 vCPUs (AMD EPYC), summing to 8.8 min.", "r²SCAN relaxation in a fixed cell, 4 runs (48 atoms, 3×3×3 k-mesh): from 41 s (4 steps) to 77 s (12 steps) on 16 vCPUs (AMD EPYC), summing to 3.7 min.", "Together these used 3.3 vCPU-hours.", "Its runs, timed or not, include those on the perfect crystal, but not any shared ones behind its elements' energies and its competing phases."]}}